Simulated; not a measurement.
{"formula": "AgCu2PuCl8", "space_group": "P-1", "property": "Bader charges", "method": {"name": "r²SCAN+U+rVV10 (U = 3 eV on Cu), with Bader's analysis of the density", "program": "our DFT code", "known_error": "In our tests on over 100 crystals, our DFT code's and VASP's mean charges of an element differed by 0.01 e in the median, and by about 0.3 e at most, in perchlorates, where our DFT code's match a calculation with all the electrons."}, "notes": ["Sites are numbered by element in the order of the structure's list, and are given only where an element's atoms differ by 0.05 e or more.", "A Bader charge is not an oxidation state: in a salt it's usually smaller, and in an alloy it also counts how the atoms share the space.", "Our own script averages the atoms' charges, and gives any maximum of the density on a bond between two like atoms of a non-metal or metalloid to those atoms.", "The values leave out spin–orbit coupling.", "The remaining notes are on the crystal's structure and ground state.", "A partly filled 5f shell has several states in r²SCAN, and a calculation can end in one that is up to 0.1 eV per atom above the lowest, with another gap and another ranking of the magnetic orders.", "r²SCAN puts the filled 5f levels of plutonium too high and the empty ones too low, so the real gap may be much wider than r²SCAN's, as it was by 1.5 to 2 eV in our tests of three dioxides.", "r²SCAN+U+rVV10 can choose the wrong magnetic order, or give one to a crystal that really has none."], "caution": "The crystal's structure or ground state is in some doubt; see the notes after the results.", "structure": {"cell": {"a": 6.178, "b": 6.635, "c": 7.784, "alpha": 72.19, "beta": 89, "gamma": 74.71}, "sites": [["Ag", "1a", 0, 0, 0], ["Cu", "2i", 0.4345, 0.3702, 0.1722], ["Pu", "1b", 0, 0, 0.5], ["Cl", "2i", 0.0994, 0.2292, 0.6866], ["Cl", "2i", 0.0903, 0.2769, 0.1988], ["Cl", "2i", 0.4085, 0.7456, 0.5399], ["Cl", "2i", 0.4201, 0.7338, 0.064]], "relaxed_in": "r²SCAN+U+rVV10 (U = 3 eV on Cu)", "starting_structure": "a calculated one from the Alexandria database"}, "values": {"mean_charges_e": {"Ag": 0.68, "Cu": 0.82, "Pu": 2.24, "Cl": -0.57}, "charges_of_unlike_sites_e": {"Cl1": -0.56, "Cl2": -0.61, "Cl3": -0.58, "Cl4": -0.52}, "mean_basin_volumes_Å3": {"Ag": 19.0, "Cu": 13.7, "Pu": 18.0, "Cl": 28.5}}, "ground_state": {"method": "r²SCAN+U+rVV10", "program": "our DFT code", "energy_above_hull_meV_per_atom": 59, "magnetic_order": "ferrimagnetic", "kind_of_order_is_decided_in_this_method": false}, "notes_on_the_results": {"notes": ["The remaining notes are on the crystal's structure and ground state.", "The crystal's relaxation moved far from the starting structure.", "The ground state's moments on plutonium are the spins alone, without the orbital moments that spin–orbit coupling brings. The real moments on plutonium, and their order, may be quite different, or they may vanish.", "The magnetic order is undecided, since the lowest states are too close to rank with confidence.", "The gap depends on the order: in r²SCAN+U+rVV10 and on the same k-points, another state, with opposed spins and no net moment, has a gap that is 0.17 eV wider."]}, "run_times": {"this_property": ["Our DFT code, r²SCAN+U+rVV10 single point with Bader charges (24 atoms, 72 k-points, spin-polarised): 7.7 min on 16 vCPUs (Intel Xeon)."]}}